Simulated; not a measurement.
{"fragment": "Ru(EtCp)(dmpd)", "formula": "RuC14H20", "covered_by": "(EtCp)*, 1 in the cell, or 0.6 a nm²", "abbreviations": {"dmpd": "2,4-dimethylpentadienyl, C7H11", "EtCp": "ethylcyclopentadienyl, C7H9"}, "face": "Ru(0001)", "about": "Part of a network of reactions for the thermal atomic layer deposition of Ru on itself. The slab was cut from the crystal at rev-vdW-DF2's lattice (a = 2.711, c = 4.276 Å), and is 6.4 Å thick, with its lowest 50% of atoms held. In rev-vdW-DF2's tests of this slab with Cl, CO and an adatom, a finer k-mesh than the energies' moved an energy of adsorption by up to 0.01 eV (0.5%), a wider cell (where the site was the same) by 0.01 eV (0.6%), and more held layers by 0.07 eV (3.3%), where the percentages are of those energies' mean size.", "method": "Plane-wave PAW DFT in our DFT code. rev-vdW-DF2 made the structures and vibrations, from starts that learned potentials proposed, and r²SCAN+rVV10, optB88-vdW and RPBE are single points on those structures. optB88-vdW is close kin to rev-vdW-DF2, so their agreement shows little. RPBE has no dispersion, so it binds large fragments too weakly, to the slab and to each other. A star marks what is adsorbed. Energies are electronic, with no zero-point energy unless they say so. PET-MAD ran with D3 dispersion. The slab is Ru100, with its lowest 50 atoms held, in a cell of 1.59 nm² by 30 Å, with a dipole correction. Its k-mesh is 2×2 shifted for structures and 3×3 shifted for energies, which are extrapolated from a Gaussian smearing of 0.2 eV. Each energy had a search for lower electronic states. rev-vdW-DF2's also tested for a magnet, and the other methods have spin only where it found one. In a bond or a structure the slab's atoms are marked (s) and the layer's (l), and z is from the slab's highest atom under the layer alone. Atoms count as bonded within 1.22 times the sum of their covalent radii plus 0.1 Å, and hollows of different stacking aren't told apart. Wavenumbers are with the slab held still, so by the reduced mass the stretch of a bond to one of its atoms is too low, by up to about half where that atom is much the lighter. The layer is held still too, so the stretch of a heavy atom's bond to one of its light atoms can be several times too low. The layer's copies are spectators, and whatever the equation names is added to them. Every structure has that same count, which stay whole on the slab but are arranged anew, and its energy is taken against the layer alone, as its own search arranged it, which needn't be the lowest way. What is added can squeeze the spectators into the rest of a small cell, which can cost more than on a wide face at this coverage. Only a metal atom that is added, bare or in a complex, may bond to spectators, and not if one of its ligands is their like. Any other bond to one counts as another species, and so as another step. Whether such a layer would form, or last at a process's temperature, isn't tested here.", "the_layer_alone_in_rev-vdW-DF2": {"copies_by_their_bonds": {"C to 1 Ru (×5); H to 1 Ru": 1}}, "known_errors": ["Against 9 binding energies of H, O and small molecules on Ru, Rh and Ir, derived from measurements, the mean absolute error was 0.33 eV (29% of the mean size) in rev-vdW-DF2, 0.49 (43%) in r²SCAN+rVV10, 0.33 (29%) in optB88-vdW and 0.29 (25%) in RPBE. In rev-vdW-DF2, all of them were too strong. RPBE's error is mostly that of NH₃ and two alkanes, which it binds too weakly or not at all. In rev-vdW-DF2, 7 differences between them of over 0.2 eV (0.61 on average) were 25% off, and 100% had the right sign. So rev-vdW-DF2 missed our pass mark (0.2 eV and 25%, with differences under 50% off and 85% right in sign). Trends between faces are barely tested. No measured case had a halogen, a precursor or a large ligand, or was on Mo or a compound.", "In all 26 whole reactions that were checked against tabulated enthalpies (of metal halides, carbonyls and RuO₄), all four methods put the way from the gaseous precursor to the film too far uphill, by a mean 1.6 to 1.9 eV a molecule (47% to 57% of the mean size). Their spread doesn't show this error, and how it's shared among the steps is unknown.", "That check is of clean faces. Among spectators only two values were checked, water's binding among O on Ru and CO's barrier to burning among O on Rh (with 0.44 of a layer, against the measured 0.5), and the mean absolute error was 0.18 eV (20% of the mean size) in rev-vdW-DF2, 0.33 (37%) in r²SCAN+rVV10, 0.18 (21%) in optB88-vdW and 0.27 (30%) in RPBE. These are too few for a pass.", "A lower arrangement may exist. A fragment that is no step's reactant has seldom had such a start.", "Of 161 random states and tops on covered faces, a search twice as long from another seed found one lower by over 0.1 eV for 29 (18%), by 1.12 eV at most, and only a higher one for 25. It found one for 1 of the 2 that had none.", "In 14 random cases with no spin in the narrower cells, VASP's r²SCAN+rVV10 gave the saddles' heights over their two ends within 0.008 eV of this program's on average (1.0% of their mean size), and 0.04 eV at worst."], "search": "The learned potential PET-MAD relaxed 56 starts, and then 32 changes to the lowest. The starts brought the free molecule down onto the layer or into a hole in it, or took its poses from the clean face, so a lower form may lie behind a barrier. Another learned potential relaxed the lowest again. DFT relaxed 5 of the proposed structures.", "reaction": "Ru(EtCp)(dmpd)(g) → Ru(EtCp)(dmpd)*", "its_energy_eV": {"covered": {"rev-vdW-DF2": -1.27, "r²SCAN+rVV10": -1.57, "optB88-vdW": -1.34, "RPBE": 0.65, "range": "2.22 eV, 184% of their mean size (0.30 eV without RPBE)", "signs": "differ, but only by RPBE's"}, "clean": {"rev-vdW-DF2": -1.49, "r²SCAN+rVV10": -1.93, "optB88-vdW": -1.49, "RPBE": 0.62}}, "rise_from_the_clean_face_eV": {"rev-vdW-DF2": 0.23, "r²SCAN+rVV10": 0.36, "optB88-vdW": 0.15, "RPBE": 0.03, "range": "0.33 eV, 171% of their mean size (0.21 eV without RPBE)", "signs": "too near zero to tell"}, "in_rev-vdW-DF2": {"bonded": "C to 1 Ru (×2); C to 2 Ru; H to 1 Ru", "bonded_on_the_clean_face": "C to 1 Ru (×2)", "bonds_to_the_slab_Å": {"C30–Ru(s)": [2.37], "C32–Ru(s)": [2.33, 2.51], "H33–Ru(s)": [1.92], "C34–Ru(s)": [2.36]}, "own_bonds_Å": {"Ru1–C2": 2.18, "Ru1–C5": 2.17, "C2–C5": 1.43, "C5–C6": 1.51, "Ru1–C10": 2.19, "C5–C10": 1.44, "Ru1–C12": 2.15, "C10–C12": 1.43, "Ru1–C13": 2.15, "C12–C13": 1.44, "C12–C16": 1.51, "C20–C24": 1.53, "Ru1–C27": 2.27, "C24–C27": 1.5, "Ru1–C28": 2.2, "C27–C28": 1.43, "Ru1–C30": 2.19, "C28–C30": 1.45, "Ru1–C32": 2.25, "C30–C32": 1.49, "C32–H33": 1.15, "Ru1–C34": 2.29, "C27–C34": 1.45, "C32–C34": 1.48}, "bader_charge_e": -0.06, "bader_charges_e": {"Ru1": 0.69, "C2": -0.13, "C5": -0.07, "C6": 0.03, "C10": -0.1, "C12": -0.07, "C13": -0.11, "C16": 0.04, "C20": 0.02, "C24": 0.06, "C27": -0.06, "C28": -0.11, "C30": -0.22, "C32": -0.25, "C34": -0.19}, "work_function_eV": {"the_layer_alone": 4.48, "with_it": 3.73}, "wavenumbers_cm-1": "25 34 38 50 65 81 86 99 132 146 158 183 185 209 214 230 244 262 297 330 344 365 394 405 422 431 434 444 504 519 543 549 599 608 655 725 756 767 768 808 824 832 850 852 896 901 905 913 954 965 971 981 994 997 1014 1018 1043 1044 1051 1124 1157 1169 1175 1206 1238 1265 1281 1292 1339 1341 1355 1359 1361 1370 1404 1418 1428 1429 1433 1441 1442 1447 1452 1466 1478 2357 2810 2921 2924 2934 2951 2979 2985 2992 2993 3003 3012 3013 3022 3042 3080 3085 3090 3104 3118", "to_the_nearest_spectators_Å": ["H31–H(l) 2.22"], "structure_Å": "Ru1 0.00 0.00 4.09; C2 -2.05 0.62 4.49; H3 -2.55 -0.09 5.15; H4 -2.67 0.93 3.64; C5 -1.15 1.61 4.99; C6 -1.18 3.01 4.43; H7 -1.89 3.63 5.01; H8 -1.53 3.01 3.39; H9 -0.19 3.50 4.47; C10 -0.08 1.25 5.88; H11 0.62 2.06 6.13; C12 0.34 -0.07 6.21; C13 -0.42 -1.22 5.80; H14 -1.49 -1.30 6.02; H15 0.10 -2.18 5.88; C16 1.69 -0.24 6.87; H17 1.56 -0.33 7.96; H18 2.36 0.60 6.68; H19 2.17 -1.17 6.53; C20 3.56 1.72 3.91; H21 2.84 2.03 4.68; H22 4.58 1.88 4.31; H23 3.45 2.38 3.04; C24 3.37 0.26 3.51; H25 4.08 0.01 2.70; H26 3.61 -0.42 4.35; C27 2.00 -0.07 3.00; C28 1.37 -1.34 3.01; H29 1.79 -2.26 3.42; C30 0.10 -1.27 2.30; H31 -0.68 -2.03 2.32; C32 -0.06 0.13 1.84; H33 -1.10 0.64 1.87; C34 1.14 0.86 2.29; H35 1.21 1.94 2.36; Ru(s) 0.11 -1.61 -0.04; Ru(s) -1.28 0.78 -0.04; Ru(s) 1.47 0.79 -0.04; H(l) -1.97 -3.82 2.53"}, "run_times": ["a search for a fragment's layers with the learned potential PET-MAD (244 atoms): 4,527 s on 16 vCPUs (AMD EPYC).", "anneals by molecular dynamics, and relaxations with a learned potential, and not DFT (116 atoms): 98 s on one shared H100.", "relaxations with a learned potential, and not DFT, 2 runs (116 to 151 atoms): 2 to 4 s each on one shared H100.", "rev-vdW-DF2 relaxation of a slab in our DFT code, 10 runs (116 to 151 atoms): 309 to 5,031 s each on 16 vCPUs (AMD EPYC, Intel Xeon).", "rev-vdW-DF2 single point on a slab in our DFT code, with a search for lower electronic states, 2 runs (116 atoms): 65 to 842 s each on 16 vCPUs (AMD EPYC).", "a search for a fragment's poses with the learned potential PET-MAD (135 atoms): 786 s on 16 vCPUs (AMD EPYC).", "a search for a fragment's poses among spectators with the learned potential PET-MAD (151 atoms): 593 s on 16 vCPUs (AMD EPYC).", "a run of our DFT code that needed more memory, 3 runs (116 to 151 atoms): 378 to 692 s each on 16 vCPUs (AMD EPYC, Intel Xeon).", "rev-vdW-DF2 single point on a slab in our DFT code, with a search for lower electronic states, 3 runs (116 to 151 atoms): 611 to 896 s each on 32 vCPUs (Intel Xeon).", "r²SCAN+rVV10 single point on a slab in our DFT code, with a search for lower electronic states, 2 runs (116 to 151 atoms): 572 to 1,340 s each on 16 vCPUs (AMD EPYC, Intel Xeon).", "optB88-vdW single point on a slab in our DFT code, with a search for lower electronic states, 2 runs (116 to 151 atoms): 201 to 508 s each on 16 vCPUs (Intel Xeon).", "RPBE single point on a slab in our DFT code, with a search for lower electronic states, 2 runs (116 to 151 atoms): 122 to 159 s each on 16 vCPUs (AMD EPYC).", "rev-vdW-DF2 force constants of an adsorbate by finite differences in our DFT code, 6 runs (151 atoms): 1,112 to 3,713 s each on 16 vCPUs (AMD EPYC, Intel Xeon)."]}